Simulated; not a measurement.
{"material": "amorphous Ti₅₈Nb₁₉Al₁₄La₉ oxide", "nominal_atomic_percent": {"Al": 4.7, "La": 3.02, "Nb": 6.38, "O": 66.44, "Ti": 19.46}, "how_its_cells_were_made": "The learned potential PET-MAD-S 1.6 cooled 6 melts of about 99 atoms (starting temperature 2800 to 3400 K) at 61 to 75 K/ps, with its pressure corrected to DFT's, to 45% of their starting temperature, and then to 300 K in a few ps. VASP, in r²SCAN+rVV10 without spin, then relaxed each glass's atoms and volume at 0 K. Springs kept the hot anions from pairing. So fast a quench leaves more disorder than a real glass has, and the composition may really crystallise or unmix.", "cell": "Number 6 of 6. One cell's values scatter about the glass's.", "atoms_in_the_cell": {"Al": 5, "La": 3, "Nb": 6, "O": 65, "Ti": 19}, "structure": {"method": "A learned potential's quench, last relaxed in r²SCAN+rVV10 by our DFT code.", "cubic_cell_side_angstrom": 10.583, "positions_angstrom": {"Al": [[7.18, 10.53, 10.12], [10.12, 9.32, 8.8], [3.38, 7.15, 2.41], [3.53, 1.86, 2.56], [7.61, 7.69, 0.72]], "La": [[0.34, 8.18, 1.26], [4.4, 1.68, 6.07], [4.41, 2.7, 9.77]], "Nb": [[5.81, 6.68, 4.15], [1.08, 1.82, 7.84], [8.65, 1.23, 5.05], [2.66, 4.52, 6.87], [5.49, 9.31, 7.29], [8.78, 8.41, 5.69]], "O": [[5.01, 4.73, 0.13], [5.75, 0.93, 0.22], [3.54, 3.86, 5.48], [2.82, 6.62, 0.75], [2.23, 3.55, 10.52], [8.98, 7.01, 10.34], [0.01, 7.7, 5.36], [10.32, 2.51, 1.2], [1.76, 6.0, 5.97], [3.65, 9.28, 10.08], [3.74, 8.92, 2.14], [8.64, 8.65, 1.84], [8.26, 3.46, 5.24], [7.22, 1.14, 6.31], [1.71, 7.27, 3.02], [5.78, 2.58, 7.9], [0.42, 0.19, 0.73], [9.67, 8.21, 7.53], [5.14, 9.87, 5.45], [0.37, 5.66, 0.66], [9.88, 5.71, 7.66], [8.05, 9.79, 4.4], [7.33, 6.03, 1.34], [4.91, 2.88, 2.25], [4.11, 4.93, 8.09], [9.53, 2.04, 6.93], [3.35, 0.93, 1.04], [2.26, 9.51, 4.57], [6.44, 8.12, 3.12], [4.12, 7.6, 4.25], [3.73, 0.94, 3.98], [7.95, 6.87, 4.84], [1.21, 4.56, 3.5], [8.07, 4.04, 7.81], [3.82, 10.37, 7.61], [2.27, 0.94, 9.37], [6.45, 9.01, 0.4], [5.63, 10.54, 2.55], [2.89, 2.7, 7.79], [1.88, 8.55, 7.17], [7.98, 0.56, 1.28], [6.61, 4.96, 3.69], [0.95, 8.6, 9.6], [9.97, 5.14, 5.22], [9.16, 4.08, 2.67], [10.25, 1.96, 4.24], [9.77, 6.41, 2.93], [8.92, 9.95, 9.84], [5.66, 6.13, 6.0], [0.06, 2.03, 9.45], [0.54, 10.48, 7.91], [4.64, 7.79, 7.97], [1.75, 1.03, 6.15], [4.71, 5.96, 2.58], [8.91, 4.39, 10.2], [7.19, 8.53, 6.71], [7.96, 1.61, 9.51], [7.51, 1.54, 3.56], [1.72, 5.95, 8.56], [1.86, 2.28, 2.35], [9.9, 10.23, 5.63], [7.14, 3.32, 1.26], [6.87, 6.27, 8.81], [0.84, 3.64, 7.01], [6.38, 10.29, 8.54]], "Ti": [[1.14, 9.88, 5.95], [0.28, 3.1, 2.98], [8.59, 5.67, 8.95], [9.14, 5.25, 1.15], [3.98, 9.6, 3.98], [1.5, 1.72, 0.5], [7.36, 9.69, 2.69], [2.46, 9.7, 8.81], [0.64, 6.23, 4.06], [9.46, 1.2, 0.19], [8.45, 5.02, 4.13], [5.42, 6.16, 7.77], [7.54, 2.24, 7.86], [9.55, 3.98, 6.61], [1.94, 5.4, 10.39], [5.83, 4.69, 1.63], [4.62, 10.0, 0.85], [0.8, 7.0, 7.28], [6.56, 1.82, 1.95]]}}, "density": {"method": "The volume that VASP's r²SCAN+rVV10 gave after the learned potential's quench.", "known_error": "It was 4% from the measured density (root mean square) in 45 oxide glasses and dense films.", "g_per_cm3": 4.28}, "thermal_conductivity": {"method": "Calculated by the harmonic theory of Allen and Feldman, in r²SCAN+rVV10 without spin, by our plane-wave PAW DFT code. That relaxed the cell's atoms again at its volume, to 0.003 eV/Å, and found its force constants by perturbation theory, at 500 eV and Γ. They were interpolated to 4×4×4 wavevectors, with the long-ranged forces of the Born charges. A mode's diffusivity sums its couplings to the others by the heat flux, and we gave that sum's delta function a Gaussian's standard deviation of 1.3 meV, which is four spacings of the lower half of the modes. The modes have Bose–Einstein statistics, and the structure is frozen at every temperature. Anharmonicity, the long free paths of sound waves, any electrons' heat and a film's interfaces are left out.", "known_error": "It usually reads low, and it failed its check on films. For about 55 bulk oxide glasses at room temperature, it gave a median 0.8 of the measured value, and 0.65 to 1.1 for eight in ten. About a quarter of those were measured as diffusivities, which we multiplied by our own heat capacities. For 19 oxide and nitride films the median was 0.8 too, but that range was 0.5 to 1.6, and it predicted the changes between one laboratory's films no better than assuming none. In–Zn and In–Ga–Zn oxides read 0.45 to 0.75, and no oxide of Hf or Zr could be checked. Other temperatures are nearly unchecked, and the cold values can be much lower still, as Si₃N₄'s was at 100 K.", "at_300_k_w_per_m_k": 1.07, "along_x_y_and_z_at_300_k_w_per_m_k": [1.09, 1.01, 1.09], "by_temperature_w_per_m_k": {"100 K": 0.487, "150 K": 0.707, "200 K": 0.867, "250 K": 0.982, "300 K": 1.07, "400 K": 1.17, "500 K": 1.23, "600 K": 1.27}}, "dielectric_response": {"method": "Perturbation theory in r²SCAN+rVV10 by our DFT code, on a shifted 2×2×2 mesh, with the ions' part from the harmonic modes at Γ. One soft mode can dominate that part in a cell.", "known_error": "These weren't themselves checked against measurements. In 356 oxide cells both constants were a median 2% above those of a method in VASP, whose static constant erred by about 25% against measured oxides. That one was 1.6 to 1.8 times too high for five of nine films with much La or Zr, and only 0.4 to 0.6 of the four highest measured constants, those of Nb₂O₅, SrTa₂O₆, LaLuO₃ and a bismuth borate.", "electronic_dielectric_constant": 4.92, "static_dielectric_constant": 26.8, "mean_born_charges_e": {"Al": 3.2, "La": 4.47, "Nb": 6.22, "O": -2.51, "Ti": 5.09}}, "run_times": ["r²SCAN+rVV10 relaxation, perturbation theory with a field and Allen–Feldman sums in our DFT code (98 atoms): 501 s on 16 vCPUs (AMD EPYC)."]}